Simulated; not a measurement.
{"formula": "RhI3", "space_group": "R-3", "property": "band gap", "method": {"name": "HSE06, without phonons or spin–orbit coupling, but for the values that name the coupling", "program": "dft", "known_error": "In our tests on 13 compounds of Ru, Rh or Os without moments, to which it gave under 2.3 eV, HSE06's gap was always wider than the measured one, by 0.35 eV on average."}, "notes": ["HSE06's band edges were sought on its k-mesh, at points where the ground state's bands lie at or near their edges, and where its own levels pointed to a narrower gap. So a place that symmetry doesn't fix is usually taken from those bands, and is only rough.", "The change that spin–orbit coupling makes to the gap is from HSE06 made self-consistent with it.", "Coordinates of k are in the reciprocal axes of the conventional cell."], "structure": {"cell": {"a": 6.802, "c": 19.453}, "sites": [["Rh", "6c", 0, 0, 0.166], ["I", "18f", 0.0024, 0.3531, 0.4225]], "relaxed_in": "r²SCAN+rVV10", "starting_structure": "a calculated one from the Alexandria database"}, "values": {"band_gap_eV": 2.01, "gap_type": "indirect", "valence_top_at": "Γ", "conduction_bottom_at": "zone-boundary point k = (0, 0, 1.5)", "least_direct_gap_eV": 2.14, "least_direct_gap_at": "near k = (0, 0.25, 1.25)", "band_gap_with_spin_orbit_eV": 1.57, "least_direct_gap_with_spin_orbit_eV": 1.73}, "measured": ["Measured on RhI3 (C2/m): optical gap 1.2 eV (powder)."], "ground_state": {"method": "r²SCAN+rVV10", "program": "dft", "energy_above_hull_meV_per_atom": 0, "band_gap_eV": 1.22, "band_gap_with_spin_orbit_eV": 1.03, "magnetic_order": "none"}, "run_times": {"this_property": ["HSE06 single point with band energies, 2 runs (8 atoms): 25 s (16 k-points, bands at 3 k-points) and 33 s (4×4×4 k-mesh, bands at 1 k-point) on 16 vCPUs (Intel Xeon).", "HSE06+SOC single point with band energies (8 atoms, 16 k-points, bands at 3 k-points): 3.0 min on 16 vCPUs (Intel Xeon).", "Together these used 64 vCPU-minutes."]}}